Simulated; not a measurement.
{"formula": "Ca5Pt3", "space_group": "P6_3/mcm", "property": "optical response and colour of a metal", "method": {"name": "r²SCAN", "program": "dft", "known_error": "In our tests on 21 metals, its reflectance near 633 nm missed the measured one by 4 percentage points in the median, but by 19 to 28 in copper, TiN and AuAl₂, and in an earlier test by 38 in VN."}, "notes": ["The spectrum is that of independent particles, without local fields or spin–orbit coupling. The free electrons' damping isn't calculated, but taken as 0.1 eV. The transitions between bands are smeared by 0.1 eV, and their lifetimes, which would smooth peaks and dips, are left out.", "A reflectance is a flat surface's at normal incidence, and the colour is that of its mirror reflection in daylight. They and ε are means over polarisations. The film is free-standing and has that mean ε, and the sunlight is AM1.5G. The sphere is far smaller than the wavelength, and a value for a range is a mean over photon energy. The dip is the lowest clear local minimum from 390 to 750 nm, and its place is only rough.", "The lowest plasmon is taken as the first energy at which ε₁ rises through zero with an ε₂ under 2, or under 5 if that zero is sharp. The strongest peak of energy loss can lie far higher."], "values": {"unscreened_plasma_energy_of_free_electrons_eV": 2.81, "least_unscreened_plasma_energy_over_polarisations_eV": 1.92, "polarisation_of_plasmon_and_onset": "along c", "lowest_plasmon_eV": 5.53, "interband_onset_eV": null, "reflectance_percent": {"450 nm": 35, "550 nm": 57, "633 nm": 62, "650 nm": 61}, "permittivity_at_633_nm": {"ε1": -8.1, "ε2": 14}, "dip_in_reflectance": {"wavelength_nm": 410, "reflectance_percent": 32}, "interband_ε2": {"0.5 eV": 42, "0.75 eV": 42, "1 eV": 26, "1.25 eV": 28, "1.5 eV": 28, "2 eV": 13, "3 eV": 6.2, "5 eV": 5.9}, "plasmonic_quality_−ε1/ε2_at_633_nm": 0.56, "colour_CIELAB": {"L*": 80, "a*": 0, "b*": 22, "C*": 22}, "sunlight_absorbed_by_an_opaque_piece_percent": 43, "daylight_through_a_10_nm_film_percent": 43, "width_of_hyperbolic_range_eV": 0.0, "absorption_of_a_small_sphere_in_water_um2_per_um3": {"400 to 700 nm": 30, "700 to 1350 nm": 5.6}, "mean_interband_ε2_from_800_to_2500_nm": 33}, "structure": {"cell": {"a": 8.473, "c": 6.415}, "sites": [["Ca", "4d", "1/3", "2/3", 0], ["Ca", "6g", 0.263, 0, 0.25], ["Pt", "6g", 0.6101, 0, 0.25]], "relaxed_in": "r²SCAN", "starting_structure": "a calculated one from the Alexandria database"}, "ground_state": {"method": "r²SCAN", "program": "dft", "energy_above_hull_meV_per_atom": 21, "magnetic_order": "none"}, "notes_on_the_results": {"notes": ["The free electrons' plasma energy is 2.81 eV (1.9 across c and 4.0 along c). The plasmon is given for light polarised along c, where the crystal conducts best. That polarisation's ε₁ first rises through zero at 0.94 eV, but with an ε₂ of 18 that is too damped to count as a plasmon. The lowest zero that is sharp, or has little loss, is the plasmon at 5.53 eV. By axis, the lowest plasmons are: none under 8 eV (a zero at 0.22 eV is too damped) across c and 5.53 eV (a zero at 0.94 eV is too damped) along c.", "Up to 8 eV, the mean ε₂ of the transitions between bands has a local peak of 8.2 at 4.0 eV. For light polarised along c, the ε₂ of the transitions between bands is already over 1 at 0.3 eV, the lowest energy that is looked at, so no onset is given. A clear window, in which it stays under 1 just above the plasmon, is looked for only where the plasmon lies under 5 eV.", "Between 0.5 and 5 eV, a small sphere of it in water absorbs with its most prominent peak at 2.52 eV, where its cross-section for each volume is 42 μm² per μm³ and ε is −1.5 + 5.4i for the polarisation that absorbs most. By 5 eV that cross-section has risen further, to 85. The sphere's plasmon needs ε₁ near −3.5 and a small ε₂.", "From 2.65 eV to 4.16 eV, ε₁ is negative for one polarisation and positive for another, and that is the widest of several such stretches. But to count as hyperbolic it has to be larger in size than ε₂ in both, and no such range is 0.05 eV wide. Within that stretch it comes nearest at 3.43 eV, where ε is 2.9 + 7.4i across c and −2.4 + 6.3i along c.", "The remaining notes are on the crystal's structure and ground state.", "Another structure of this formula, one built by analogy with a form of Ca₅Zn₃, in space group I4/mcm, lies 14 meV per atom below the crystal."]}, "run_times": {"this_property": ["r²SCAN single point with independent-particle optics (16 atoms, 175 k-points, 296 bands, k·p interpolation between the k-points): 4.5 min on 4 vCPUs (Intel Xeon)."]}}